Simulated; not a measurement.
{"material": "amorphous La₀.₉B₀.₁O₁.₅ on GaN", "family": "amorphous insulators on GaN and silicon carbide", "design": {"channel": "GaN", "host": "La", "guest": "B", "share": 0.1, "nitrogen": 0}, "what": "one periodic stack of amorphous La₀.₉B₀.₁O₁.₅ and GaN(0001), with two interfaces", "formula": "Ga120La36B4H18N120O69", "method": "Quenched from the melt with the learned potential PET-MAD, and partly relaxed in r²SCAN with the channel's inner planes held. The barriers use this stack's line-up, HSE06 edges for the channel, and dielectric-dependent PBE0 edges for the vibrating glass. The channel is two mirrored halves, whose backs are capped with hydrogen and face each other across a gap.", "check_against_measurements": {"summary": "Barriers for holes were compared with 18 photoemission values from three groups, mostly of simple oxides on GaN. A change of insulator within one group's values was 0.63 eV off, against 1.03 eV for predicting no change, but among the metal oxides alone it was hardly better than predicting no change. Barriers for electrons failed the same check (1.6 eV off, no better than no change), and oxynitrides, the interface's own dipole and the other properties are unchecked.", "properties": {"barrier for holes": {"bar": "missed, with an error in a change of 0.63 eV, where 0.5 was allowed and predicting no change gives 1.03", "least_change_taken_as_resolved": "0.65 eV"}}, "failed": {"barrier for electrons": "an error in a change of 1.63 eV, against a bar of 0.50 and 1.60 for predicting no change"}}, "known_limit": "Against 12 measured cases on GaN and SiC, ten of this method's conduction edges were within about 0.8 eV, as often high as low. MgO's was about 3 eV too low, and that of an oxide of Al and Ti 1.5 eV too high. So a change in the barrier for electrons between insulators was no better than predicting none.", "caveats": ["By our own rule, a cell is partly crystallised if its cations' strongest Bragg peak is over half a perfect crystal's. Glassy ones have 0.15 to 0.4 of it, and some lie between.", "The hybrid's gaps of these glasses can miss those of real films by about 2 eV either way. Silica's is 9.9 eV against a measured 8.9 (Afanas'ev and Stesmans, 2000), and MgO's barriers on GaN are 2.3 eV for holes and 0.1 for electrons, against a measured 1.2 and 2.8 (Supardan and colleagues, 2019)."], "against_photoemission": "This very pair wasn't compared. In the check's La₂O₃ on GaN, the barrier for holes is 0.97 eV below one group's measured value. This design may miss by another amount.", "quench_ps": 13.8, "partly_crystallised": false, "strongest_bragg_peak_of_the_cations": 0.38, "barriers_ev": {"electrons": 1.499, "holes": 0.486}, "r2scan_gap_at_one_k_point_ev": 2.302, "largest_force_left_ev_angstrom": 0.334, "structure_from_learned_potential": {"lattice_angstrom": [[9.567, 5.524, 0.0], [-9.567, 5.524, 0.0], [0.0, 0.0, 48.148]], "sites_fractional": [["Ga", 0.9947, 0.4993, 0.5736], ["Ga", 0.1615, 0.833, 0.573], ["Ga", 0.0061, 0.0026, 0.5802], ["Ga", 0.1682, 0.3319, 0.5846], ["Ga", 0.3221, 0.661, 0.5831], ["Ga", 0.3357, 0.1686, 0.585], ["Ga", 0.5034, 0.5062, 0.5864], ["Ga", 0.673, 0.837, 0.5839], ["Ga", 0.4939, 0.9896, 0.5864], ["Ga", 0.6658, 0.3367, 0.5857], ["Ga", 0.8451, 0.6723, 0.5815], ["Ga", 0.8341, 0.1708, 0.585], ["N", 0.1627, 0.6662, 0.567], ["N", 0.3338, 0.9991, 0.5703], ["N", 0.173, 0.1713, 0.5692], ["N", 0.3336, 0.5001, 0.5707], ["N", 0.4966, 0.8273, 0.571], ["N", 0.5008, 0.3372, 0.5714], ["N", 0.6725, 0.6685, 0.5708], ["N", 0.8371, 0.0065, 0.5699], ["N", 0.6611, 0.1636, 0.5723], ["N", 0.8275, 0.4967, 0.5679], ["N", 0.9994, 0.8364, 0.5653], ["N", 0.0017, 0.3346, 0.5697], ["Ga", 0.1684, 0.6665, 0.526], ["Ga", 0.337, 0.0035, 0.5284], ["Ga", 0.1685, 0.1679, 0.5289], ["Ga", 0.3341, 0.4994, 0.5297], ["Ga", 0.5002, 0.8331, 0.5297], ["Ga", 0.5004, 0.3348, 0.5302], ["Ga", 0.6662, 0.6665, 0.5296], ["Ga", 0.8331, 0.0006, 0.5291], ["Ga", 0.666, 0.1665, 0.5304], ["Ga", 0.8295, 0.499, 0.5274], ["Ga", 0.9977, 0.8336, 0.5259], ["Ga", 0.0003, 0.3301, 0.5282], ["N", 0.0, 0.5, 0.5155], ["N", 0.1667, 0.8333, 0.5155], ["N", 0.0, 0.0, 0.5155], ["N", 0.1667, 0.3333, 0.5155], ["N", 0.3333, 0.6667, 0.5155], ["N", 0.3333, 0.1667, 0.5155], ["N", 0.5, 0.5, 0.5155], ["N", 0.6667, 0.8333, 0.5155], ["N", 0.5, 0.0, 0.5155], ["N", 0.6667, 0.3333, 0.5155], ["N", 0.8333, 0.6667, 0.5155], ["N", 0.8333, 0.1667, 0.5155], ["Ga", 0.0, 0.5, 0.4748], ["Ga", 0.1667, 0.8333, 0.4748], ["Ga", 0.0, 0.0, 0.4748], ["Ga", 0.1667, 0.3333, 0.4748], ["Ga", 0.3333, 0.6667, 0.4748], ["Ga", 0.3333, 0.1667, 0.4748], ["Ga", 0.5, 0.5, 0.4748], ["Ga", 0.6667, 0.8333, 0.4748], ["Ga", 0.5, 0.0, 0.4748], ["Ga", 0.6667, 0.3333, 0.4748], ["Ga", 0.8333, 0.6667, 0.4748], ["Ga", 0.8333, 0.1667, 0.4748], ["N", 0.1667, 0.6667, 0.4616], ["N", 0.3333, 1.0, 0.4616], ["N", 0.1667, 0.1667, 0.4616], ["N", 0.3333, 0.5, 0.4616], ["N", 0.5, 0.8333, 0.4616], ["N", 0.5, 0.3333, 0.4616], ["N", 0.6667, 0.6667, 0.4616], ["N", 0.8333, 1.0, 0.4616], ["N", 0.6667, 0.1667, 0.4616], ["N", 0.8333, 0.5, 0.4616], ["N", 0.0, 0.8333, 0.4616], ["N", 1.0, 0.3333, 0.4616], ["Ga", 0.1667, 0.6667, 0.4209], ["Ga", 0.3333, 1.0, 0.4209], ["Ga", 0.1667, 0.1667, 0.4209], ["Ga", 0.3333, 0.5, 0.4209], ["Ga", 0.5, 0.8333, 0.4209], ["Ga", 0.5, 0.3333, 0.4209], ["Ga", 0.6667, 0.6667, 0.4209], ["Ga", 0.8333, 1.0, 0.4209], ["Ga", 0.6667, 0.1667, 0.4209], ["Ga", 0.8333, 0.5, 0.4209], ["Ga", 0.0, 0.8333, 0.4209], ["Ga", 1.0, 0.3333, 0.4209], ["N", 0.0, 0.5, 0.4076], ["N", 0.1667, 0.8333, 0.4076], ["N", 0.0, 0.0, 0.4076], ["N", 0.1667, 0.3333, 0.4076], ["N", 0.3333, 0.6667, 0.4076], ["N", 0.3333, 0.1667, 0.4076], ["N", 0.5, 0.5, 0.4076], ["N", 0.6667, 0.8333, 0.4076], ["N", 0.5, 0.0, 0.4076], ["N", 0.6667, 0.3333, 0.4076], ["N", 0.8333, 0.6667, 0.4076], ["N", 0.8333, 0.1667, 0.4076], ["Ga", 0.0, 0.5, 0.367], ["Ga", 0.1667, 0.8333, 0.367], ["Ga", 0.0, 0.0, 0.367], ["Ga", 0.1667, 0.3333, 0.367], ["Ga", 0.3333, 0.6667, 0.367], ["Ga", 0.3333, 0.1667, 0.367], ["Ga", 0.5, 0.5, 0.367], ["Ga", 0.6667, 0.8333, 0.367], ["Ga", 0.5, 0.0, 0.367], ["Ga", 0.6667, 0.3333, 0.367], ["Ga", 0.8333, 0.6667, 0.367], ["Ga", 0.8333, 0.1667, 0.367], ["N", 0.1667, 0.6667, 0.3537], ["N", 0.3333, 1.0, 0.3537], ["N", 0.1667, 0.1667, 0.3537], ["N", 0.3333, 0.5, 0.3537], ["N", 0.5, 0.8333, 0.3537], ["N", 0.5, 0.3333, 0.3537], ["N", 0.6667, 0.6667, 0.3537], ["N", 0.8333, 1.0, 0.3537], ["N", 0.6667, 0.1667, 0.3537], ["N", 0.8333, 0.5, 0.3537], ["N", 0.0, 0.8333, 0.3537], ["N", 1.0, 0.3333, 0.3537], ["H", 0.3333, 1.0, 0.3325], ["H", 0.1667, 0.1667, 0.3325], ["H", 0.3333, 0.5, 0.3325], ["H", 0.5, 0.8333, 0.3325], ["H", 0.6667, 0.6667, 0.3325], ["H", 0.6667, 0.1667, 0.3325], ["H", 0.8333, 0.5, 0.3325], ["H", 0.0, 0.8333, 0.3325], ["H", 1.0, 0.3333, 0.3325], ["Ga", 0.9966, 0.5011, 0.9981], ["Ga", 0.1633, 0.8394, 0.9999], ["Ga", 0.9897, 0.9939, 0.9982], ["Ga", 0.1693, 0.3327, 0.9974], ["Ga", 0.3246, 0.6612, 0.9991], ["Ga", 0.3304, 0.1593, 0.0097], ["Ga", 0.5012, 0.4902, 0.0006], ["Ga", 0.6609, 0.8245, 0.9982], ["Ga", 0.4936, 0.9911, 0.9981], ["Ga", 0.665, 0.3268, 0.0097], ["Ga", 0.8295, 0.6627, 0.0004], ["Ga", 0.8323, 0.1668, 0.9976], ["N", 0.1606, 0.6682, 0.0126], ["N", 0.3352, 0.9958, 0.0153], ["N", 0.1628, 0.162, 0.0123], ["N", 0.3339, 0.4962, 0.0123], ["N", 0.4952, 0.8266, 0.0124], ["N", 0.4975, 0.326, 0.0164], ["N", 0.6628, 0.6611, 0.0135], ["N", 0.8262, 0.9973, 0.012], ["N", 0.6622, 0.1579, 0.0131], ["N", 0.8302, 0.4962, 0.0144], ["N", 0.9938, 0.8317, 0.0134], ["N", 0.0016, 0.3335, 0.0115], ["Ga", 0.1662, 0.6668, 0.0533], ["Ga", 0.334, 0.9967, 0.0555], ["Ga", 0.1628, 0.1663, 0.0544], ["Ga", 0.333, 0.4999, 0.0532], ["Ga", 0.4996, 0.8316, 0.0531], ["Ga", 0.4999, 0.3348, 0.057], ["Ga", 0.6666, 0.6671, 0.0538], ["Ga", 0.8318, 0.9992, 0.053], ["Ga", 0.6663, 0.1621, 0.0546], ["Ga", 0.8362, 0.5026, 0.0551], ["Ga", 0.9996, 0.8337, 0.0537], ["Ga", 0.0002, 0.3336, 0.0527], ["N", 0.0, 0.5, 0.0672], ["N", 0.1667, 0.8333, 0.0672], ["N", 0.0, 0.0, 0.0672], ["N", 0.1667, 0.3333, 0.0672], ["N", 0.3333, 0.6667, 0.0672], ["N", 0.3333, 0.1667, 0.0672], ["N", 0.5, 0.5, 0.0672], ["N", 0.6667, 0.8333, 0.0672], ["N", 0.5, 0.0, 0.0672], ["N", 0.6667, 0.3333, 0.0672], ["N", 0.8333, 0.6667, 0.0672], ["N", 0.8333, 0.1667, 0.0672], ["Ga", 0.0, 0.5, 0.1079], ["Ga", 0.1667, 0.8333, 0.1079], ["Ga", 0.0, 0.0, 0.1079], ["Ga", 0.1667, 0.3333, 0.1079], ["Ga", 0.3333, 0.6667, 0.1079], ["Ga", 0.3333, 0.1667, 0.1079], ["Ga", 0.5, 0.5, 0.1079], ["Ga", 0.6667, 0.8333, 0.1079], ["Ga", 0.5, 0.0, 0.1079], ["Ga", 0.6667, 0.3333, 0.1079], ["Ga", 0.8333, 0.6667, 0.1079], ["Ga", 0.8333, 0.1667, 0.1079], ["N", 0.1667, 0.6667, 0.1212], ["N", 0.3333, 1.0, 0.1212], ["N", 0.1667, 0.1667, 0.1212], ["N", 0.3333, 0.5, 0.1212], ["N", 0.5, 0.8333, 0.1212], ["N", 0.5, 0.3333, 0.1212], ["N", 0.6667, 0.6667, 0.1212], ["N", 0.8333, 1.0, 0.1212], ["N", 0.6667, 0.1667, 0.1212], ["N", 0.8333, 0.5, 0.1212], ["N", 0.0, 0.8333, 0.1212], ["N", 1.0, 0.3333, 0.1212], ["Ga", 0.1667, 0.6667, 0.1618], ["Ga", 0.3333, 1.0, 0.1618], ["Ga", 0.1667, 0.1667, 0.1618], ["Ga", 0.3333, 0.5, 0.1618], ["Ga", 0.5, 0.8333, 0.1618], ["Ga", 0.5, 0.3333, 0.1618], ["Ga", 0.6667, 0.6667, 0.1618], ["Ga", 0.8333, 1.0, 0.1618], ["Ga", 0.6667, 0.1667, 0.1618], ["Ga", 0.8333, 0.5, 0.1618], ["Ga", 0.0, 0.8333, 0.1618], ["Ga", 1.0, 0.3333, 0.1618], ["N", 0.0, 0.5, 0.1751], ["N", 0.1667, 0.8333, 0.1751], ["N", 0.0, 0.0, 0.1751], ["N", 0.1667, 0.3333, 0.1751], ["N", 0.3333, 0.6667, 0.1751], ["N", 0.3333, 0.1667, 0.1751], ["N", 0.5, 0.5, 0.1751], ["N", 0.6667, 0.8333, 0.1751], ["N", 0.5, 0.0, 0.1751], ["N", 0.6667, 0.3333, 0.1751], ["N", 0.8333, 0.6667, 0.1751], ["N", 0.8333, 0.1667, 0.1751], ["Ga", 0.0, 0.5, 0.2158], ["Ga", 0.1667, 0.8333, 0.2158], ["Ga", 0.0, 0.0, 0.2158], ["Ga", 0.1667, 0.3333, 0.2158], ["Ga", 0.3333, 0.6667, 0.2158], ["Ga", 0.3333, 0.1667, 0.2158], ["Ga", 0.5, 0.5, 0.2158], ["Ga", 0.6667, 0.8333, 0.2158], ["Ga", 0.5, 0.0, 0.2158], ["Ga", 0.6667, 0.3333, 0.2158], ["Ga", 0.8333, 0.6667, 0.2158], ["Ga", 0.8333, 0.1667, 0.2158], ["N", 0.1667, 0.6667, 0.2291], ["N", 0.3333, 1.0, 0.2291], ["N", 0.1667, 0.1667, 0.2291], ["N", 0.3333, 0.5, 0.2291], ["N", 0.5, 0.8333, 0.2291], ["N", 0.5, 0.3333, 0.2291], ["N", 0.6667, 0.6667, 0.2291], ["N", 0.8333, 1.0, 0.2291], ["N", 0.6667, 0.1667, 0.2291], ["N", 0.8333, 0.5, 0.2291], ["N", 0.0, 0.8333, 0.2291], ["N", 1.0, 0.3333, 0.2291], ["H", 0.3333, 1.0, 0.2502], ["H", 0.1667, 0.1667, 0.2502], ["H", 0.3333, 0.5, 0.2502], ["H", 0.5, 0.8333, 0.2502], ["H", 0.6667, 0.6667, 0.2502], ["H", 0.6667, 0.1667, 0.2502], ["H", 0.8333, 0.5, 0.2502], ["H", 0.0, 0.8333, 0.2502], ["H", 1.0, 0.3333, 0.2502], ["O", 0.2919, 0.6379, 0.9614], ["O", 0.2287, 0.8016, 0.8796], ["La", 0.025, 0.5996, 0.8648], ["B", 0.0059, 0.8272, 0.8218], ["La", 0.0234, 0.6551, 0.7119], ["La", 0.4731, 0.7234, 0.6444], ["O", 0.4186, 0.8957, 0.7886], ["O", 0.9432, 0.069, 0.7245], ["La", 0.0181, 0.3655, 0.9346], ["La", 0.1996, 0.869, 0.7697], ["La", 0.0805, 0.4662, 0.648], ["O", 0.6107, 0.1991, 0.6937], ["O", 0.1821, 0.3215, 0.9591], ["O", 0.6509, 0.5648, 0.9118], ["O", 0.3444, 0.1535, 0.6231], ["O", 0.149, 0.8856, 0.8204], ["O", 0.0838, 0.9124, 0.9133], ["O", 0.9754, 0.5924, 0.6658], ["O", 0.8319, 0.4217, 0.8982], ["La", 0.3797, 0.9186, 0.835], ["La", 0.3738, 0.3364, 0.7932], ["O", 0.7826, 0.5231, 0.7245], ["O", 0.0324, 0.9761, 0.6162], ["B", 0.5476, 0.2213, 0.8284], ["La", 0.9521, 0.0516, 0.7722], ["La", 0.169, 0.0706, 0.7147], ["O", 0.2243, 0.9027, 0.6869], ["O", 0.3982, 0.1068, 0.8741], ["O", 0.8175, 0.7976, 0.6723], ["O", 0.5104, 0.4385, 0.9648], ["O", 0.9673, 0.4977, 0.9607], ["O", 0.3559, 0.3322, 0.7044], ["La", 0.129, 0.3198, 0.8665], ["La", 0.4688, 0.3717, 0.8763], ["La", 0.7047, 0.4301, 0.938], ["O", 0.2614, 0.6431, 0.6197], ["O", 0.4547, 0.779, 0.9145], ["O", 0.2967, 0.507, 0.7744], ["La", 0.6459, 0.1599, 0.6472], ["B", 0.4801, 0.1341, 0.8976], ["O", 0.5289, 0.8207, 0.8411], ["O", 0.4218, 0.1647, 0.8157], ["O", 0.8223, 0.6431, 0.9629], ["O", 0.2555, 0.7284, 0.732], ["O", 0.7312, 0.9564, 0.7972], ["La", 0.1819, 0.9307, 0.6422], ["La", 0.4517, 0.5801, 0.9383], ["O", 0.9528, 0.0588, 0.8598], ["O", 0.0551, 0.4356, 0.7035], ["La", 0.7406, 0.8257, 0.836], ["O", 0.5736, 0.0878, 0.8985], ["O", 0.6192, 0.3437, 0.8429], ["O", 0.1267, 0.5043, 0.8938], ["La", 0.5483, 0.3252, 0.7234], ["La", 0.3667, 0.6718, 0.8725], ["O", 0.688, 0.8513, 0.6217], ["La", 0.9007, 0.0201, 0.6463], ["O", 0.1523, 0.3195, 0.6226], ["O", 0.6557, 0.8024, 0.9597], ["O", 0.8958, 0.2425, 0.7683], ["La", 0.7245, 0.851, 0.7103], ["La", 0.763, 0.2467, 0.8663], ["La", 0.3213, 0.3193, 0.6521], ["O", 0.9832, 0.0035, 0.9601], ["La", 0.2681, 0.8027, 0.9338], ["O", 0.9299, 0.8413, 0.8008], ["O", 0.1839, 0.1568, 0.7703], ["O", 0.2065, 0.6349, 0.8328], ["La", 0.0823, 0.4785, 0.7944], ["La", 0.6519, 0.1011, 0.7803], ["O", 0.2848, 0.5108, 0.6678], ["O", 0.9649, 0.3731, 0.8404], ["O", 0.4892, 0.7578, 0.6934], ["O", 0.2064, 0.1958, 0.8956], ["La", 0.8483, 0.2178, 0.7161], ["O", 0.6123, 0.6342, 0.808], ["O", 0.1912, 0.9099, 0.9647], ["O", 0.609, 0.1345, 0.8283], ["O", 0.5053, 0.5265, 0.6251], ["O", 0.9297, 0.6844, 0.615], ["O", 0.4785, 0.2258, 0.9169], ["O", 0.3693, 0.4896, 0.8939], ["La", 0.5012, 0.7261, 0.7828], ["O", 0.4716, 0.9599, 0.6248], ["O", 0.7841, 0.9158, 0.8939], ["O", 0.6445, 0.0055, 0.7374], ["O", 0.5815, 0.3849, 0.7699], ["La", 0.2915, 0.5348, 0.7155], ["O", 0.37, 0.0687, 0.7379], ["La", 0.7807, 0.5936, 0.6489], ["La", 0.8547, 0.8026, 0.931], ["La", 0.4342, 0.9386, 0.7101], ["O", 0.8949, 0.1649, 0.897], ["O", 0.649, 0.7112, 0.7494], ["La", 0.7746, 0.6118, 0.7703], ["O", 0.1362, 0.0936, 0.6677], ["O", 0.4785, 0.9737, 0.9604], ["O", 0.0135, 0.6223, 0.7772], ["O", 0.9422, 0.77, 0.8471], ["O", 0.0314, 0.8511, 0.7386], ["O", 0.8176, 0.1841, 0.96], ["O", 0.8487, 0.1947, 0.6232], ["B", 0.8789, 0.0447, 0.884], ["La", 0.2079, 0.1245, 0.9411], ["O", 0.7645, 0.0664, 0.6784], ["La", 0.6586, 0.9902, 0.9325], ["La", 0.1467, 0.9896, 0.871], ["O", 0.6911, 0.3648, 0.6236], ["O", 0.3089, 0.3532, 0.8396]]}, "structure_after_r2scan": {"lattice_angstrom": [[9.567, 5.524, 0.0], [-9.567, 5.524, 0.0], [0.0, 0.0, 48.148]], "sites_fractional": [["Ga", 0.9951, 0.5132, 0.5786], ["Ga", 0.1489, 0.8207, 0.5785], ["Ga", 0.0071, 0.9983, 0.5812], ["Ga", 0.166, 0.3359, 0.585], ["Ga", 0.3282, 0.6654, 0.583], ["Ga", 0.336, 0.1693, 0.5845], ["Ga", 0.5053, 0.5085, 0.5858], ["Ga", 0.6774, 0.8415, 0.5835], ["Ga", 0.493, 0.9915, 0.5869], ["Ga", 0.6661, 0.338, 0.5857], ["Ga", 0.8482, 0.669, 0.5784], ["Ga", 0.8354, 0.1745, 0.5845], ["N", 0.1681, 0.6673, 0.5669], ["N", 0.326, 0.9929, 0.5716], ["N", 0.1706, 0.172, 0.57], ["N", 0.3349, 0.5015, 0.5706], ["N", 0.5012, 0.8318, 0.5707], ["N", 0.5014, 0.3385, 0.571], ["N", 0.6757, 0.6709, 0.5707], ["N", 0.8423, 0.0105, 0.5698], ["N", 0.6602, 0.1647, 0.5722], ["N", 0.8235, 0.4926, 0.5665], ["N", 0.9992, 0.837, 0.5644], ["N", 0.0015, 0.3439, 0.5707], ["Ga", 0.1679, 0.6667, 0.5271], ["Ga", 0.3336, 0.0, 0.5298], ["Ga", 0.1681, 0.1681, 0.5295], ["Ga", 0.3338, 0.4997, 0.5299], ["Ga", 0.5003, 0.8338, 0.5299], ["Ga", 0.5008, 0.3348, 0.5302], ["Ga", 0.6668, 0.6668, 0.5296], ["Ga", 0.8346, 0.0017, 0.5294], ["Ga", 0.6652, 0.1665, 0.5306], ["Ga", 0.8309, 0.4977, 0.5271], ["Ga", 0.9999, 0.8345, 0.5258], ["Ga", 0.0005, 0.3335, 0.5295], ["N", 0.0, 0.5, 0.5155], ["N", 0.1667, 0.8333, 0.5155], ["N", 0.0, 0.0, 0.5155], ["N", 0.1667, 0.3333, 0.5155], ["N", 0.3333, 0.6667, 0.5155], ["N", 0.3333, 0.1667, 0.5155], ["N", 0.5, 0.5, 0.5155], ["N", 0.6667, 0.8333, 0.5155], ["N", 0.5, 0.0, 0.5155], ["N", 0.6667, 0.3333, 0.5155], ["N", 0.8333, 0.6667, 0.5155], ["N", 0.8333, 0.1667, 0.5155], ["Ga", 0.0, 0.5, 0.4748], ["Ga", 0.1667, 0.8333, 0.4748], ["Ga", 0.0, 0.0, 0.4748], ["Ga", 0.1667, 0.3333, 0.4748], ["Ga", 0.3333, 0.6667, 0.4748], ["Ga", 0.3333, 0.1667, 0.4748], ["Ga", 0.5, 0.5, 0.4748], ["Ga", 0.6667, 0.8333, 0.4748], ["Ga", 0.5, 0.0, 0.4748], ["Ga", 0.6667, 0.3333, 0.4748], ["Ga", 0.8333, 0.6667, 0.4748], ["Ga", 0.8333, 0.1667, 0.4748], ["N", 0.1667, 0.6667, 0.4616], ["N", 0.3333, 1.0, 0.4616], ["N", 0.1667, 0.1667, 0.4616], ["N", 0.3333, 0.5, 0.4616], ["N", 0.5, 0.8333, 0.4616], ["N", 0.5, 0.3333, 0.4616], ["N", 0.6667, 0.6667, 0.4616], ["N", 0.8333, 1.0, 0.4616], ["N", 0.6667, 0.1667, 0.4616], ["N", 0.8333, 0.5, 0.4616], ["N", 0.0, 0.8333, 0.4616], ["N", 1.0, 0.3333, 0.4616], ["Ga", 0.1667, 0.6667, 0.4209], ["Ga", 0.3333, 1.0, 0.4209], ["Ga", 0.1667, 0.1667, 0.4209], ["Ga", 0.3333, 0.5, 0.4209], ["Ga", 0.5, 0.8333, 0.4209], ["Ga", 0.5, 0.3333, 0.4209], ["Ga", 0.6667, 0.6667, 0.4209], ["Ga", 0.8333, 1.0, 0.4209], ["Ga", 0.6667, 0.1667, 0.4209], ["Ga", 0.8333, 0.5, 0.4209], ["Ga", 0.0, 0.8333, 0.4209], ["Ga", 1.0, 0.3333, 0.4209], ["N", 0.0, 0.5, 0.4076], ["N", 0.1667, 0.8333, 0.4076], ["N", 0.0, 0.0, 0.4076], ["N", 0.1667, 0.3333, 0.4076], ["N", 0.3333, 0.6667, 0.4076], ["N", 0.3333, 0.1667, 0.4076], ["N", 0.5, 0.5, 0.4076], ["N", 0.6667, 0.8333, 0.4076], ["N", 0.5, 0.0, 0.4076], ["N", 0.6667, 0.3333, 0.4076], ["N", 0.8333, 0.6667, 0.4076], ["N", 0.8333, 0.1667, 0.4076], ["Ga", 0.0, 0.5, 0.367], ["Ga", 0.1667, 0.8333, 0.367], ["Ga", 0.0, 0.0, 0.367], ["Ga", 0.1667, 0.3333, 0.367], ["Ga", 0.3333, 0.6667, 0.367], ["Ga", 0.3333, 0.1667, 0.367], ["Ga", 0.5, 0.5, 0.367], ["Ga", 0.6667, 0.8333, 0.367], ["Ga", 0.5, 0.0, 0.367], ["Ga", 0.6667, 0.3333, 0.367], ["Ga", 0.8333, 0.6667, 0.367], ["Ga", 0.8333, 0.1667, 0.367], ["N", 0.1667, 0.6667, 0.3537], ["N", 0.3333, 1.0, 0.3537], ["N", 0.1667, 0.1667, 0.3537], ["N", 0.3333, 0.5, 0.3537], ["N", 0.5, 0.8333, 0.3537], ["N", 0.5, 0.3333, 0.3537], ["N", 0.6667, 0.6667, 0.3537], ["N", 0.8333, 1.0, 0.3537], ["N", 0.6667, 0.1667, 0.3537], ["N", 0.8333, 0.5, 0.3537], ["N", 0.0, 0.8333, 0.3537], ["N", 1.0, 0.3333, 0.3537], ["H", 0.3333, 1.0, 0.3325], ["H", 0.1667, 0.1667, 0.3325], ["H", 0.3333, 0.5, 0.3325], ["H", 0.5, 0.8333, 0.3325], ["H", 0.6667, 0.6667, 0.3325], ["H", 0.6667, 0.1667, 0.3325], ["H", 0.8333, 0.5, 0.3325], ["H", 0.0, 0.8333, 0.3325], ["H", 1.0, 0.3333, 0.3325], ["Ga", 0.9967, 0.5007, 0.9975], ["Ga", 0.1656, 0.8408, 0.9994], ["Ga", 0.9927, 0.9956, 0.9978], ["Ga", 0.1716, 0.3339, 0.9976], ["Ga", 0.3253, 0.6626, 0.9985], ["Ga", 0.3318, 0.1592, 0.0089], ["Ga", 0.503, 0.4912, 0.0004], ["Ga", 0.6639, 0.8273, 0.9979], ["Ga", 0.4961, 0.9926, 0.9976], ["Ga", 0.6659, 0.3282, 0.0087], ["Ga", 0.8314, 0.6645, 0.9998], ["Ga", 0.8354, 0.1676, 0.9972], ["N", 0.161, 0.6685, 0.0123], ["N", 0.3377, 0.9967, 0.0153], ["N", 0.1648, 0.1632, 0.0126], ["N", 0.3361, 0.4984, 0.0124], ["N", 0.4968, 0.8276, 0.0122], ["N", 0.4984, 0.3265, 0.0163], ["N", 0.6649, 0.6628, 0.0134], ["N", 0.8291, 0.9986, 0.0122], ["N", 0.665, 0.1601, 0.0128], ["N", 0.8314, 0.4974, 0.0141], ["N", 0.9962, 0.8331, 0.0133], ["N", 0.0034, 0.3347, 0.0116], ["Ga", 0.166, 0.6669, 0.0529], ["Ga", 0.3342, 0.9969, 0.0552], ["Ga", 0.1632, 0.1663, 0.0541], ["Ga", 0.3333, 0.5003, 0.053], ["Ga", 0.4997, 0.8317, 0.0527], ["Ga", 0.4999, 0.3346, 0.0565], ["Ga", 0.6669, 0.6674, 0.0535], ["Ga", 0.8321, 0.9993, 0.0527], ["Ga", 0.6665, 0.1624, 0.0541], ["Ga", 0.8362, 0.5026, 0.0546], ["Ga", 0.9997, 0.8338, 0.0534], ["Ga", 0.0004, 0.3338, 0.0525], ["N", 0.0, 0.5, 0.0672], ["N", 0.1667, 0.8333, 0.0672], ["N", 0.0, 0.0, 0.0672], ["N", 0.1667, 0.3333, 0.0672], ["N", 0.3333, 0.6667, 0.0672], ["N", 0.3333, 0.1667, 0.0672], ["N", 0.5, 0.5, 0.0672], ["N", 0.6667, 0.8333, 0.0672], ["N", 0.5, 0.0, 0.0672], ["N", 0.6667, 0.3333, 0.0672], ["N", 0.8333, 0.6667, 0.0672], ["N", 0.8333, 0.1667, 0.0672], ["Ga", 0.0, 0.5, 0.1079], ["Ga", 0.1667, 0.8333, 0.1079], ["Ga", 0.0, 0.0, 0.1079], ["Ga", 0.1667, 0.3333, 0.1079], ["Ga", 0.3333, 0.6667, 0.1079], ["Ga", 0.3333, 0.1667, 0.1079], ["Ga", 0.5, 0.5, 0.1079], ["Ga", 0.6667, 0.8333, 0.1079], ["Ga", 0.5, 0.0, 0.1079], ["Ga", 0.6667, 0.3333, 0.1079], ["Ga", 0.8333, 0.6667, 0.1079], ["Ga", 0.8333, 0.1667, 0.1079], ["N", 0.1667, 0.6667, 0.1212], ["N", 0.3333, 1.0, 0.1212], ["N", 0.1667, 0.1667, 0.1212], ["N", 0.3333, 0.5, 0.1212], ["N", 0.5, 0.8333, 0.1212], ["N", 0.5, 0.3333, 0.1212], ["N", 0.6667, 0.6667, 0.1212], ["N", 0.8333, 1.0, 0.1212], ["N", 0.6667, 0.1667, 0.1212], ["N", 0.8333, 0.5, 0.1212], ["N", 0.0, 0.8333, 0.1212], ["N", 1.0, 0.3333, 0.1212], ["Ga", 0.1667, 0.6667, 0.1618], ["Ga", 0.3333, 1.0, 0.1618], ["Ga", 0.1667, 0.1667, 0.1618], ["Ga", 0.3333, 0.5, 0.1618], ["Ga", 0.5, 0.8333, 0.1618], ["Ga", 0.5, 0.3333, 0.1618], ["Ga", 0.6667, 0.6667, 0.1618], ["Ga", 0.8333, 1.0, 0.1618], ["Ga", 0.6667, 0.1667, 0.1618], ["Ga", 0.8333, 0.5, 0.1618], ["Ga", 0.0, 0.8333, 0.1618], ["Ga", 1.0, 0.3333, 0.1618], ["N", 0.0, 0.5, 0.1751], ["N", 0.1667, 0.8333, 0.1751], ["N", 0.0, 0.0, 0.1751], ["N", 0.1667, 0.3333, 0.1751], ["N", 0.3333, 0.6667, 0.1751], ["N", 0.3333, 0.1667, 0.1751], ["N", 0.5, 0.5, 0.1751], ["N", 0.6667, 0.8333, 0.1751], ["N", 0.5, 0.0, 0.1751], ["N", 0.6667, 0.3333, 0.1751], ["N", 0.8333, 0.6667, 0.1751], ["N", 0.8333, 0.1667, 0.1751], ["Ga", 0.0, 0.5, 0.2158], ["Ga", 0.1667, 0.8333, 0.2158], ["Ga", 0.0, 0.0, 0.2158], ["Ga", 0.1667, 0.3333, 0.2158], ["Ga", 0.3333, 0.6667, 0.2158], ["Ga", 0.3333, 0.1667, 0.2158], ["Ga", 0.5, 0.5, 0.2158], ["Ga", 0.6667, 0.8333, 0.2158], ["Ga", 0.5, 0.0, 0.2158], ["Ga", 0.6667, 0.3333, 0.2158], ["Ga", 0.8333, 0.6667, 0.2158], ["Ga", 0.8333, 0.1667, 0.2158], ["N", 0.1667, 0.6667, 0.2291], ["N", 0.3333, 1.0, 0.2291], ["N", 0.1667, 0.1667, 0.2291], ["N", 0.3333, 0.5, 0.2291], ["N", 0.5, 0.8333, 0.2291], ["N", 0.5, 0.3333, 0.2291], ["N", 0.6667, 0.6667, 0.2291], ["N", 0.8333, 1.0, 0.2291], ["N", 0.6667, 0.1667, 0.2291], ["N", 0.8333, 0.5, 0.2291], ["N", 0.0, 0.8333, 0.2291], ["N", 1.0, 0.3333, 0.2291], ["H", 0.3333, 1.0, 0.2502], ["H", 0.1667, 0.1667, 0.2502], ["H", 0.3333, 0.5, 0.2502], ["H", 0.5, 0.8333, 0.2502], ["H", 0.6667, 0.6667, 0.2502], ["H", 0.6667, 0.1667, 0.2502], ["H", 0.8333, 0.5, 0.2502], ["H", 0.0, 0.8333, 0.2502], ["H", 1.0, 0.3333, 0.2502], ["O", 0.2918, 0.6405, 0.961], ["O", 0.2393, 0.8059, 0.8799], ["La", 0.0355, 0.611, 0.8623], ["B", 0.0165, 0.8347, 0.8228], ["La", 0.0469, 0.6767, 0.7169], ["La", 0.4965, 0.7372, 0.6456], ["O", 0.4428, 0.9209, 0.7873], ["O", 0.9669, 0.0833, 0.721], ["La", 0.0291, 0.3677, 0.9342], ["La", 0.2456, 0.9734, 0.7743], ["La", 0.1047, 0.4961, 0.6492], ["O", 0.6623, 0.238, 0.6943], ["O", 0.1858, 0.324, 0.9596], ["O", 0.6529, 0.5768, 0.9128], ["O", 0.3566, 0.1699, 0.6222], ["O", 0.1581, 0.8829, 0.823], ["O", 0.0939, 0.9149, 0.9132], ["O", 0.0248, 0.6538, 0.6659], ["O", 0.8223, 0.4453, 0.8938], ["La", 0.3939, 0.9173, 0.8339], ["La", 0.4005, 0.3699, 0.7939], ["O", 0.7953, 0.5696, 0.7228], ["O", 0.0266, 0.9464, 0.6165], ["B", 0.5349, 0.2244, 0.826], ["La", 0.9499, 0.0442, 0.769], ["La", 0.1961, 0.0973, 0.7121], ["O", 0.2759, 0.9508, 0.6871], ["O", 0.4119, 0.1184, 0.875], ["O", 0.8237, 0.8022, 0.6679], ["O", 0.5143, 0.4399, 0.9649], ["O", 0.9627, 0.4899, 0.9601], ["O", 0.3781, 0.3499, 0.7025], ["La", 0.1269, 0.3251, 0.864], ["La", 0.4707, 0.3803, 0.8767], ["La", 0.7108, 0.4379, 0.9363], ["O", 0.2849, 0.6636, 0.6201], ["O", 0.4621, 0.7866, 0.9141], ["O", 0.3261, 0.5253, 0.7702], ["La", 0.6594, 0.1701, 0.6478], ["B", 0.4886, 0.1511, 0.8992], ["O", 0.5427, 0.8298, 0.8434], ["O", 0.409, 0.158, 0.8127], ["O", 0.8298, 0.6484, 0.9625], ["O", 0.28, 0.7338, 0.7306], ["O", 0.7519, 0.9823, 0.799], ["La", 0.2168, 0.9497, 0.6435], ["La", 0.4623, 0.5906, 0.9386], ["O", 0.9611, 0.0654, 0.8594], ["O", 0.0674, 0.4509, 0.7007], ["La", 0.7521, 0.8391, 0.8353], ["O", 0.5942, 0.1217, 0.9017], ["O", 0.5972, 0.3523, 0.8383], ["O", 0.1205, 0.502, 0.8926], ["La", 0.5772, 0.3534, 0.7218], ["La", 0.3695, 0.6701, 0.8723], ["O", 0.6997, 0.8644, 0.6207], ["La", 0.92, 0.0377, 0.645], ["O", 0.1533, 0.3258, 0.6232], ["O", 0.6627, 0.8094, 0.9597], ["O", 0.9217, 0.2581, 0.7669], ["La", 0.7493, 0.8615, 0.7081], ["La", 0.763, 0.2639, 0.8649], ["La", 0.3366, 0.3375, 0.6507], ["O", 0.9896, 0.0059, 0.9601], ["La", 0.2744, 0.8105, 0.9326], ["O", 0.9516, 0.858, 0.8011], ["O", 0.1967, 0.1614, 0.7742], ["O", 0.2199, 0.6407, 0.8316], ["La", 0.0986, 0.4916, 0.7903], ["La", 0.6815, 0.1325, 0.7808], ["O", 0.3053, 0.5273, 0.6668], ["O", 0.9649, 0.3817, 0.8385], ["O", 0.51, 0.7613, 0.6961], ["O", 0.2068, 0.2004, 0.895], ["La", 0.8681, 0.2296, 0.7147], ["O", 0.6213, 0.6496, 0.8062], ["O", 0.1993, 0.9154, 0.9647], ["O", 0.6074, 0.1491, 0.8278], ["O", 0.5126, 0.5378, 0.6238], ["O", 0.9821, 0.6664, 0.6063], ["O", 0.4717, 0.2339, 0.9187], ["O", 0.3675, 0.4915, 0.8961], ["La", 0.5288, 0.7578, 0.779], ["O", 0.4763, 0.9746, 0.6255], ["O", 0.7971, 0.9263, 0.8944], ["O", 0.6702, 0.0233, 0.7393], ["O", 0.5988, 0.4031, 0.769], ["La", 0.3088, 0.5456, 0.7153], ["O", 0.4072, 0.1074, 0.7386], ["La", 0.8299, 0.6263, 0.6462], ["La", 0.8627, 0.8097, 0.9304], ["La", 0.4554, 0.9486, 0.7138], ["O", 0.8952, 0.1752, 0.8946], ["O", 0.7215, 0.7833, 0.753], ["La", 0.7946, 0.6294, 0.7708], ["O", 0.1517, 0.1068, 0.6656], ["O", 0.4862, 0.9798, 0.9601], ["O", 0.9991, 0.5991, 0.7713], ["O", 0.945, 0.7757, 0.8473], ["O", 0.075, 0.8862, 0.7399], ["O", 0.8274, 0.1817, 0.9596], ["O", 0.8491, 0.1939, 0.6224], ["B", 0.8858, 0.0543, 0.8832], ["La", 0.2154, 0.1329, 0.9399], ["O", 0.7675, 0.0611, 0.6773], ["La", 0.6654, 0.9966, 0.9311], ["La", 0.1571, 0.9959, 0.871], ["O", 0.7077, 0.381, 0.6232], ["O", 0.3234, 0.378, 0.8401]]}, "definitions": "The barrier for holes is the channel's valence edge less the insulator's, and that for electrons is the insulator's conduction edge less the channel's. By our own rule, the glass's valence edge passes over one filled level for every 20 anions, which in oxides usually puts it 0.2 to 0.7 eV under the highest, and with nitrogen can put it further. Its conduction edge passes over up to as many empty levels that are spread over fewer than ten atoms.", "run_times": ["r²SCAN and HSE06 on the channel's crystal (4 atoms): 11 s on 16 vCPUs (Intel Xeon).", "melt, quench and vibrations of the glass with PET-MAD, 6 runs (95 atoms): 831 to 1,087 s each on 4 vCPUs (Intel Xeon).", "r²SCAN relaxation of the glass in the DFT code, 6 runs (95 atoms): 222 to 723 s each on 16 vCPUs (AMD EPYC, Intel Xeon).", "levels of the glass in the DFT code, once with HSE06 and twice with dielectric-dependent PBE0, 6 runs (95 atoms): 248 to 465 s each on 16 vCPUs (AMD EPYC, Intel Xeon).", "melt and quench of the insulator on the channel with PET-MAD, 10 runs (277 atoms): 621 to 2,368 s each on 16 vCPUs (AMD EPYC, Intel Xeon).", "r²SCAN relaxation of the stack in the DFT code, 10 runs (367 atoms): 546 to 1,194 s each on 16 vCPUs (AMD EPYC, Intel Xeon)."]}